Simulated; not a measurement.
{"formula": "Cs4Ge3Br10", "space_group": "I4/mmm", "property": "orbital make-up of the electronic states", "method": {"name": "r²SCAN+rVV10, with Löwdin's projections of the states", "program": "our DFT code", "known_error": "In our tests on 61 crystals, our DFT code and VASP agreed within 0.05 eV on a centre and 1 point on a share nine times in ten, but another choice of orbitals often changes a share by 10 to 60% of itself, and typically moves a centre by 0.1 eV, or by 0.3 for an early metal's d and 0.7 for a metal's p."}, "notes": ["Our DFT code projects the states on free atoms' orbitals, made orthogonal by Löwdin's method, and our own script averages over energy, so counts and shares are approximate.", "A shell's centre is the mean energy of the middle 80% of its filled states, over all its element's atoms, and its marks are the means around their 10% and 90% points. Its count includes its share of the bonds, so a formally empty shell has one too.", "Energies are from the valence-band top, and states are counted down to −17 eV. A shell may have gaps between its marks, so its centre is a mean and needn't be a level. Weight in a distant band can pull a mark far out, and the centre too.", "The shares of the highest filled and the lowest empty state are means over any states that are degenerate with them. Those within 0.3 eV can differ, since a flatter band nearby can outweigh that state.", "The rest of the states lies in shells that aren't named, such as most elements' outer s, or in no orbital, as between the atoms. Most metals' empty p shells aren't projected on, so their neighbours' counts and shares take in part of that weight.", "The empty d shell of Cs isn't projected on, so the other atoms' shares take in part of that weight.", "These states are calculated without spin–orbit coupling, which would split Br 4p and Cs 5p."], "caution": "The crystal's structure or ground state is in some doubt; see the notes after the results.", "values": {"filled_shells": {"Cs 5p": {"electrons_per_atom": 6.0, "centre_eV": -8.58, "lower_mark_eV": -8.7, "upper_mark_eV": -8.4}, "Ge 4s": {"electrons_per_atom": 1.9, "centre_eV": -7.31, "lower_mark_eV": -10.8, "upper_mark_eV": -1.4}, "Ge 4p": {"electrons_per_atom": 1.7, "centre_eV": null, "lower_mark_eV": null, "upper_mark_eV": -2.5}, "Br 4p": {"electrons_per_atom": 5.5, "centre_eV": -3.17, "lower_mark_eV": -5.2, "upper_mark_eV": -2.2}}, "shares_within_0.3_eV_of_the_valence_band_top_percent": {"Br 4p": 55, "Ge 4s": 33, "Ge 4p": 9, "the rest": 3}, "shares_within_0.3_eV_of_the_conduction_band_bottom_percent": {"Ge 4p": 81, "Br 4p": 5, "the rest": 14}, "shares_of_the_highest_filled_state_percent": {"Br 4p": 60, "Ge 4s": 36, "Ge 4p": 3, "the rest": 2}, "shares_of_the_lowest_empty_state_percent": {"Ge 4p": 84, "Br 4p": 2, "the rest": 14}}, "structure": {"cell": {"a": 5.488, "c": 39.646}, "sites": [["Cs", "4e", 0, 0, 0.2999], ["Cs", "4e", 0, 0, 0.4322], ["Ge", "2a", 0, 0, 0], ["Ge", "4e", 0, 0, 0.1405], ["Br", "4c", 0, 0.5, 0], ["Br", "4e", 0, 0, 0.0694], ["Br", "4e", 0, 0, 0.2096], ["Br", "8g", 0, 0.5, 0.138]], "relaxed_in": "r²SCAN+rVV10", "starting_structure": "a calculated one from the Alexandria database"}, "ground_state": {"method": "r²SCAN+rVV10", "program": "our DFT code", "energy_above_hull_meV_per_atom": 8, "magnetic_order": "none"}, "notes_on_the_results": {"notes": ["Part of Ge 4p lies far down, among the s bands, which pull its lower mark down to −15.5 eV, and can pull its centre too, which comes out at −5.73 eV, so neither is given as a value.", "The highest energy at which Cs 5p holds most of the states is −8.36 eV, with no empty range between that and the next filled states.", "The remaining notes are on the crystal's structure and ground state.", "At its size, the gap in r²SCAN+rVV10 is typically 20 to 40% too narrow, by our tests, and can be under half the real one."]}, "run_times": {"this_property": ["Our DFT code, r²SCAN+rVV10 single point with density of states (17 atoms, 5×5×5 k-mesh, 10×10×10 k-mesh for the density of states): 43 s on 16 vCPUs (AMD EPYC)."]}}